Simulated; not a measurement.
{"formula": "SrN2Br2", "space_group": "C2/m", "property": "orbital make-up of the electronic states", "method": {"name": "r²SCAN+rVV10, with Löwdin's projections of the states", "program": "our DFT code", "known_error": "In our tests on 61 crystals, our DFT code and VASP agreed within 0.05 eV on a centre and 1 point on a share nine times in ten, but another choice of orbitals often changes a share by 10 to 60% of itself, and typically moves a centre by 0.1 eV, or by 0.3 for an early metal's d and 0.7 for a metal's p."}, "notes": ["Our DFT code projects the states on free atoms' orbitals, made orthogonal by Löwdin's method, and our own script averages over energy, so counts and shares are approximate.", "A shell's centre is the mean energy of the middle 80% of its filled states, over all its element's atoms, and its marks are the means around their 10% and 90% points. Its count includes its share of the bonds, so a formally empty shell has one too.", "What a shell has below the lowest energy that is counted, as in the 2s bands of N, O and F, is left out, so its count can be short.", "Energies are from the valence-band top, and states are counted down to −12 eV. A shell may have gaps between its marks, so its centre is a mean and needn't be a level. Weight in a distant band can pull a mark far out, and the centre too.", "The shares of the highest filled and the lowest empty state are means over any states that are degenerate with them. Those within 0.3 eV can differ, since a flatter band nearby can outweigh that state.", "The rest of the states lies in shells that aren't named, such as most elements' outer s, or in no orbital, as between the atoms. Most metals' empty p shells aren't projected on, so their neighbours' counts and shares take in part of that weight.", "The empty d shell of Sr is projected on for the shares, and not for the counts.", "The d shell of Sr is wide enough to take in part of the neighbours' states, so its weight in the filled states can be too high.", "These states are calculated without spin–orbit coupling, which would split Br 4p.", "The remaining notes are on the crystal's structure and ground state.", "The gap in r²SCAN+rVV10 is typically 20 to 30% too narrow, by our tests."], "caution": "The crystal's structure or ground state is in some doubt; see the notes after the results.", "structure": {"cell": {"a": 7.852, "b": 4.553, "c": 9.161, "beta": 99.6}, "sites": [["Sr", "2a", 0, 0, 0], ["N", "4i", 0.0469, 0, 0.4621], ["Br", "4i", 0.3671, 0, 0.1725]], "relaxed_in": "r²SCAN+rVV10", "starting_structure": "a calculated one from the Alexandria database"}, "values": {"filled_shells": {"N 2p": {"electrons_per_atom": 3.0, "centre_eV": -4.26, "lower_mark_eV": -6.0, "upper_mark_eV": -3.1}, "Br 4p": {"electrons_per_atom": 5.7, "centre_eV": -0.72, "lower_mark_eV": -1.4, "upper_mark_eV": -0.2}}, "shares_within_0.3_eV_of_the_valence_band_top_percent": {"Br 4p": 98, "Sr 4d": 1, "the rest": 1}, "shares_within_0.3_eV_of_the_conduction_band_bottom_percent": {"N 2p": 80, "Sr 4d": 10, "Br 4p": 1, "the rest": 9}, "shares_of_the_highest_filled_state_percent": {"Br 4p": 98, "the rest": 1}, "shares_of_the_lowest_empty_state_percent": {"N 2p": 62, "Sr 4d": 5, "the rest": 33}}, "ground_state": {"method": "r²SCAN+rVV10", "program": "our DFT code", "energy_above_hull_meV_per_atom": 49, "magnetic_order": "none"}, "notes_on_the_results": {"notes": ["The remaining notes are on the crystal's structure and ground state.", "Started from a learned potential's guess instead, DFT relaxes the crystal into another form, with space group P-3m1 and 29.05 Å³ per atom, which is 6 meV per atom lower, and which the energy above the hull doesn't count."]}, "run_times": {"this_property": ["Our DFT code, r²SCAN+rVV10 single point with density of states, 2 runs (5 atoms, 147 k-points, 1,176-point k-mesh for the density of states): 14 to 17 s each on 16 vCPUs (Intel Xeon).", "Of these, the runs added for the analysis of the shells (methods run: r²SCAN+rVV10) used 3.7 vCPU-minutes.", "Of these, the runs added for the analysis of the band edges (methods run: r²SCAN+rVV10) used 4.5 vCPU-minutes.", "A calculation may also rest on runs that weren't added for it."]}}